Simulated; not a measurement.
{"formula": "CsSb4O6Br", "space_group": "P6/mmm", "property": "relaxed structure and formation energy", "method": {"name": "r²SCAN+rVV10", "program": "our DFT code"}, "notes": ["A learned potential took the relaxation's first steps, and DFT finished it. No distortion of lower symmetry was looked for, except any that an order of spins or orbitals brings, so the crystal may be unstable against one.", "The values with spin–orbit coupling rest on a further run, with no atom moved. All the others leave it out. In our tests on six compounds, our DFT code and VASP differed by 0.01 eV per atom on average in the coupling's effect on the formation energy.", "The hull is built from a list of measured and predicted phases of these elements, in the same method. Most of those were relaxed by a learned potential and then loosely by DFT, which in a few left the potential's cell as it was.", "The formation energy is relative to bcc Cs, rhombohedral Sb, O₂ molecules and solid Br₂.", "Our list of phases has no other structure of this formula, so none was compared.", "The gap in r²SCAN+rVV10 is typically 20 to 30% too narrow, by our tests."], "values": {"formation_energy_eV_per_atom": -1.496, "energy_above_hull_meV_per_atom": 55, "cohesive_energy_eV_per_atom": 4.04, "band_gap_eV": 3.18, "gap_is_direct": false, "least_direct_gap_eV": 3.35, "density_g_per_cm3": 4.83, "volume_Å3_per_atom": 22.78, "magnetic_order": "none", "formation_energy_with_spin_orbit_eV_per_atom": -1.485, "band_gap_with_spin_orbit_eV": 3.15, "least_direct_gap_with_spin_orbit_eV": 3.25, "dimensions_of_bonding": 3, "is_polar": false, "nearest_neighbours_Å": {"Sb–O": 1.97, "Cs–O": 3.36, "Sb–Br": 3.86}, "neighbours": {"Cs": "12 O at 3.36 Å", "Sb": "3 O at 1.97 Å, 3 Sb at 3.32 Å and 3 Br at 3.86 Å", "O": "2 Sb at 1.97 Å (115° apart) and 2 Cs at 3.36 Å", "Br": "12 Sb at 3.86 Å"}, "lowest_mixture_of_other_formulas": [{"formula": "Sb2O3", "space_group": "Pccn", "share_of_atoms": 0.833, "formation_energy_eV_per_atom": -1.449, "structure_is_from": "the Materials Project"}, {"formula": "CsBr", "space_group": "Pm-3m", "share_of_atoms": 0.167, "formation_energy_eV_per_atom": -2.06, "structure_is_from": "the Materials Project"}], "energy_above_that_mixture_meV_per_atom": 55}, "structure": {"cell": {"a": 5.746, "c": 9.559}, "sites": [["Cs", "1a", 0, 0, 0], ["Sb", "4h", "1/3", "2/3", 0.2943], ["O", "6i", 0.5, 0, 0.1832], ["Br", "1b", 0, 0, 0.5]], "relaxed_in": "r²SCAN+rVV10", "before_relaxation": {"source": "a calculated one, made by putting other elements into a structure from the Materials Project or the Crystallography Open Database and relaxing it with the learned potential PET-OMat", "space_group": "P6/mmm", "cell": {"a": 5.826, "c": 10.249}, "sites": [["Cs", "1a", 0, 0, 0], ["Sb", "4h", "1/3", "2/3", 0.3009], ["O", "6i", 0.5, 0, 0.1951], ["Br", "1b", 0, 0, 0.5]]}}, "notes_on_the_results": {"notes": ["Through its 3 O and 3 Br, Sb shares faces with 4 Sb, edges with 3 Sb, and corners with 18 Sb (Sb–Br–Sb 96 to 180°). That count leaves out Cs.", "The Sb₂O₃ in the mixture lies 4 meV per atom below its usual form, which is in space group Fd-3m (COD 9007609).", "No moments survive from a start with parallel spins.", "The band gap is indirect, from L to K. The least direct gap lies at Γ."], "on_the_method": {"known_error": "On compounds with a large volume per atom in our tests, it missed measured formation enthalpies by 0.06 eV per atom and volumes by 1.7% on average. Its competing phases and elements may have used any of our builds. Put on one zero, their energies agreed within 0.13 meV per atom in nine of ten, but about one magnetic run in fifty ended in another state."}}, "run_times": {"relaxation_and_ground_state": ["The learned potential PET-MAD, first guess at the structure, which DFT may not use (12 atoms): 18 s on 4 vCPUs (AMD EPYC).", "Our DFT code, r²SCAN+rVV10 single point, 2 runs (12 atoms): 8 s (32 k-points) and 13 s (48 k-points, spin-polarised) on 4 vCPUs (Intel Xeon).", "Our DFT code, r²SCAN+rVV10 relaxation (12 atoms, 48 k-points, 7 steps): 33 s on 4 vCPUs (Intel Xeon).", "Our DFT code, r²SCAN+rVV10 relaxation (12 atoms, 196 k-points, 2 steps): 8 s on 16 vCPUs (Intel Xeon).", "Our DFT code, r²SCAN+rVV10 single point with band energies (12 atoms, 48 k-points, bands at 49 k-points): 10 s on 16 vCPUs (Intel Xeon).", "Our DFT code, r²SCAN+rVV10 single point with band energies (12 atoms, 48 k-points, bands at 26 k-points): 15 s on 4 vCPUs (Intel Xeon).", "Our DFT code, r²SCAN+rVV10+SOC single point with band energies (12 atoms, 32 k-points, bands at 8 k-points): 10 s on 16 vCPUs (Intel Xeon).", "Together these used 13 vCPU-minutes."]}}